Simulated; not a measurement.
{"formula": "Zr3Te2", "space_group": "I4/mmm", "property": "relaxed structure and formation energy", "method": {"name": "r²SCAN+rVV10", "program": "dft", "known_error": "On layered crystals in our tests, it missed measured formation enthalpies by 0.08 eV per atom and volumes by 1.9% on average. Its competing phases and elements may have used any of our builds. Put on one zero, their energies agreed within 0.13 meV per atom in nine of ten, but about one magnetic run in fifty ended in another state."}, "notes": ["A learned potential took the relaxation's first steps, and DFT finished it. No distortion of lower symmetry was looked for, except any that an order of spins or orbitals brings, so the crystal may be unstable against one.", "The values with spin–orbit coupling rest on a further run, with no atom moved. All the others leave it out.", "The hull is built from a list of measured and predicted phases of these elements, in the same method. Most of those were relaxed by a learned potential and then loosely by DFT, which in a few left the potential's cell as it was.", "In our tests the cohesive energies of 22 transition metals missed by 0.4 eV per atom on average, and a compound carries its elements' errors in proportion.", "The states at the Fermi level are averaged over about 0.1 eV.", "A label such as Zr1 counts that element's sites, in the structure's order.", "The formation energy is relative to ω-Zr (lower in r²SCAN+rVV10 than its usual form) and trigonal Te.", "Our list of phases has no other structure of this formula, so none was compared."], "values": {"formation_energy_eV_per_atom": -0.853, "energy_above_hull_meV_per_atom": 43, "cohesive_energy_eV_per_atom": 5.44, "band_gap_eV": 0.0, "states_at_fermi_level_per_eV_per_atom": 0.37, "unenhanced_sommerfeld_coefficient_mJ_per_K2_per_mol_of_atoms": 0.87, "density_g_per_cm3": 6.86, "volume_Å3_per_atom": 25.61, "magnetic_order": "none", "formation_energy_with_spin_orbit_eV_per_atom": -0.848, "band_gap_with_spin_orbit_eV": 0.0, "states_at_fermi_level_with_spin_orbit_per_eV_per_atom": 0.37, "dimensions_of_bonding": 2, "is_polar": false, "nearest_neighbours_Å": {"Zr–Te": 2.93}, "neighbours": {"Zr1": "2 Te at 3.03 Å and 12 Zr (8 at 3.20 and 4 at 3.75 Å)", "Zr2": "4 Te at 2.93 Å and 9 Zr (4 at 3.20, 1 at 3.57 and 4 at 3.75 Å)", "Te": "5 Zr (4 at 2.93 and 1 at 3.03 Å)"}, "lowest_mixture_of_other_formulas": [{"formula": "Zr5Te4", "space_group": "I4/m", "share_of_atoms": 0.6, "formation_energy_eV_per_atom": -0.98, "structure_is_from": "the Materials Project"}, {"formula": "Zr2Te", "space_group": "Pnma", "share_of_atoms": 0.4, "formation_energy_eV_per_atom": -0.771, "structure_is_from": "the Materials Project"}], "energy_above_that_mixture_meV_per_atom": 43}, "structure": {"cell": {"a": 3.754, "c": 18.174}, "sites": [["Zr", "2a", 0, 0, 0], ["Zr", "4e", 0, 0, 0.4018], ["Te", "4e", 0, 0, 0.1668]], "relaxed_in": "r²SCAN+rVV10", "before_relaxation": {"source": "a calculated one from the Alexandria database", "space_group": "I4/mmm", "cell": {"a": 3.762, "c": 18.65}, "sites": [["Zr", "2a", 0, 0, 0], ["Zr", "4e", 0, 0, 0.4045], ["Te", "4e", 0, 0, 0.1639]]}}, "notes_on_the_results": {"notes": ["Through its 2 Te, Zr1 shares corners with 8 Zr (Zr–Te–Zr 65°). Through its 4 Te, Zr2 shares edges with 4 Zr, and corners with 8 Zr (Zr–Te–Zr 65 to 130°).", "The strongest bonds, judged by their lengths, form layers, and the shortest contact between those is Te–Te at 4.02 Å.", "No lower state came from starting with parallel spins."]}, "run_times": {"relaxation_and_ground_state": ["The learned potential PET-MAD, first guess at the structure, which DFT may not use (5 atoms): 14 s on 4 vCPUs (Intel Xeon).", "r²SCAN+rVV10 single point, 4 runs (5 atoms): from 6 s (72 k-points, spin-polarised) to 8 s (256 k-points, spin-polarised, light settings) on 4 vCPUs (AMD EPYC), summing to 28 s.", "r²SCAN+rVV10 relaxation (5 atoms, 288 k-points, 7 steps): 16 s on 4 vCPUs (AMD EPYC).", "r²SCAN+rVV10 relaxation (5 atoms, 675 k-points, 5 steps): 9 s on 16 vCPUs (AMD EPYC).", "r²SCAN+rVV10 single point with band energies (5 atoms, 512 k-points, bands at 157 k-points): 15 s on 4 vCPUs (AMD EPYC).", "r²SCAN+rVV10 single point with density of states (5 atoms, 144 k-points, 1,152-point k-mesh for the density of states): 11 s on 4 vCPUs (AMD EPYC).", "r²SCAN+rVV10+SOC single point with density of states (5 atoms, 144 k-points, 1,152-point k-mesh for the density of states): 8 s on 16 vCPUs (AMD EPYC).", "Together these used 10 vCPU-minutes."]}}